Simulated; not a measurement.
{"formula": "Ho2OsGe2", "space_group": "C2/m", "property": "optical response and colour of a metal", "method": {"name": "r²SCAN", "program": "our DFT code", "known_error": "In our tests on 21 metals, its reflectance near 633 nm missed the measured one by 4 percentage points in the median, but by 19 to 28 in copper, TiN and AuAl₂, and in an earlier test by 38 in VN."}, "notes": ["The spectrum is that of independent particles, without local fields or spin–orbit coupling. The free electrons' damping isn't calculated, but taken as 0.1 eV. The transitions between bands are smeared by 0.1 eV, and their lifetimes, which would smooth peaks and dips, are left out.", "A reflectance is a flat surface's at normal incidence, and the colour is that of its mirror reflection in daylight. They and ε are means over polarisations. The film is free-standing and has that mean ε, and the sunlight is AM1.5G. The sphere is far smaller than the wavelength, and a value for a range is a mean over photon energy. The dip is the lowest clear local minimum from 390 to 750 nm, and its place is only rough.", "The 4f electrons of Ho are held in the core, so every transition from or to them is missing.", "The lowest plasmon is taken as the first energy at which ε₁ rises through zero with an ε₂ under 2, or under 5 if that zero is sharp. The strongest peak of energy loss can lie far higher. Over 8 eV ε₁ often grazes zero, so the plasmon can be many eV wide, and another zero could have counted. Its energy hasn't been tested against measurement.", "The remaining notes are on the crystal's structure and ground state.", "Ho is calculated as trivalent, with its 4f electrons held in the core, so their moment and levels are left out. Its PAW file is pslibrary's, regenerated with an added f projector that was set by agreement with VASP.", "The ground state's values with spin–orbit coupling are our DFT code's without it, plus the changes that VASP finds in r²SCAN, since our DFT code can't add it with our PAW files that hold 4f electrons in the core."], "structure": {"cell": {"a": 10.698, "b": 4.272, "c": 10.04, "beta": 118.11}, "sites": [["Ho", "4i", 0.0032, 0, 0.1744], ["Ho", "4i", 0.1832, 0, 0.6155], ["Os", "4i", 0.2694, 0, 0.1312], ["Ge", "4i", 0.3575, 0, 0.9388], ["Ge", "4i", 0.4874, 0, 0.6244]], "relaxed_in": "r²SCAN", "starting_structure": "a calculated one from the Materials Project"}, "values": {"unscreened_plasma_energy_of_free_electrons_eV": 1.88, "least_unscreened_plasma_energy_over_polarisations_eV": 1.69, "polarisation_of_plasmon_and_onset": "in the direction in which the crystal conducts best", "lowest_plasmon_eV": 17.27, "interband_onset_eV": null, "reflectance_percent": {"450 nm": 42, "550 nm": 43, "633 nm": 44, "650 nm": 45}, "permittivity_at_633_nm": {"ε1": 6.8, "ε2": 15}, "dip_in_reflectance": {"wavelength_nm": 480, "reflectance_percent": 41}, "interband_ε2": {"0.5 eV": 24, "0.75 eV": 24, "1 eV": 26, "1.25 eV": 21, "1.5 eV": 20, "2 eV": 15, "3 eV": 16, "5 eV": 9.7}, "colour_CIELAB": {"L*": 72, "a*": 1, "b*": 1, "C*": 2}, "sunlight_absorbed_by_an_opaque_piece_percent": 53, "daylight_through_a_10_nm_film_percent": 30, "width_of_hyperbolic_range_eV": 0.0, "absorption_of_a_small_sphere_in_water_um2_per_um3": {"400 to 700 nm": 12, "700 to 1350 nm": 5.0}, "mean_interband_ε2_from_800_to_2500_nm": 23}, "ground_state": {"method": "r²SCAN", "program": "our DFT code", "energy_above_hull_meV_per_atom": 0, "magnetic_order_without_4f_moments": "none"}, "notes_on_the_results": {"notes": ["The free electrons' plasma energy is 1.88 eV (2.0 along b, 1.9 perpendicular to the bc plane and 1.7 along c). The plasmon is given for light polarised in the direction in which the crystal conducts best. That polarisation's ε₁ first rises through zero at 0.34 eV, but with an ε₂ of 34 that is too damped to count as a plasmon. The lowest zero that is sharp, or has little loss, is the plasmon at 17.27 eV.", "Up to 8 eV, the mean ε₂ of the transitions between bands has a local peak of 16 at 3.1 eV. For light polarised in the direction in which the crystal conducts best, the ε₂ of the transitions between bands is already over 1 at 0.3 eV, the lowest energy that is looked at, so no onset is given. A clear window, in which it stays under 1 just above the plasmon, is looked for only where the plasmon lies under 5 eV.", "At 633 nm, depending on the polarisation, the reflectance runs from 40 to 47%, a contrast of 7 points.", "The absorption of a small sphere of it in water has no strong, clear peak between 0.5 and 5 eV, but rises to 45 μm² per μm³ by 5 eV. The sphere's plasmon needs ε₁ near −3.5 and a small ε₂.", "From 4.46 eV to 6.06 eV, ε₁ is negative for one polarisation and positive for another. But to count as hyperbolic it has to be larger in size than ε₂ in both, and no such range is 0.05 eV wide. Within that stretch it comes nearest at 5.36 eV, where ε is −1.5 + 9.0i at 45° from a and 1.9 + 11i along b."]}, "run_times": {"this_property": ["Our DFT code, r²SCAN single point with independent-particle optics (10 atoms, 300 k-points, 89 empty bands): 26 min on 16 vCPUs (AMD EPYC)."]}}